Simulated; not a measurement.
{"formula": "Ag3SbS3", "space_group": "R3c", "property": "Seebeck coefficient against doping and temperature", "of": {"carriers": "holes"}, "method": {"name": "Boltzmann equation at a constant relaxation time, on HSE06's bands with spin–orbit coupling, as our own script fitted them to its levels and r²SCAN's", "program": "The DFT code and BoltzTraP2 26.3.1", "known_error": "In our only tests with gaps over 1 eV in r²SCAN, on three oxides and TiCoSb, whose gaps reach 2.2 eV, it fell short of all 14 measured coefficients, typically by a third."}, "notes": ["BoltzTraP2 interpolated the bands from 145 k-points that symmetry leaves distinct, and misses further points near the edges by about 2 meV.", "Each mass is that of one parabolic band with as many holes and the same conductivity or Seebeck coefficient.", "The values without an axis are for grains of all orientations side by side.", "While one sign of carrier conducts, the coefficient depends on how the relaxation time changes with energy, and not on its length. The second set of values has scattering in proportion to the density of states, which in doped crystals missed measurements by more, nearly always falling short, and sometimes had the wrong sign.", "The highest power factor is sought among the dopings of 10¹⁷ to 10²¹ per cm³ that give the coefficient the carriers' own sign, and leave the Fermi level within 0.5 eV of the gap.", "Doping only moves the Fermi level in the static crystal's bands, which is crude at 10²¹ per cm³. Phonon drag and polarons are left out, and whether the crystal can be so doped or so heated isn't calculated.", "The remaining notes are on the crystal's structure and ground state.", "A real form can lie above another if it is made at high pressure or temperature. DFT can also misrank two forms, as r²SCAN puts rutile above anatase, and hcp Co above bcc.", "r²SCAN puts Cu's and Ag's filled d levels too high, so such a compound's gap is typically 0.6 to 1.1 eV too narrow, and can close."], "caution": "Some of these results are doubtful; see the notes after them.", "values": {"net_doping_per_cm3": [1e+18, 1e+19, 1e+20, 1e+21], "seebeck_coefficient_microvolt_per_K": {"300 K": [408, 216, 71, null], "600 K": [498, 303, 129, null], "900 K": [553, 357, 173, null]}, "seebeck_coefficient_with_scattering_by_density_of_states_microvolt_per_K": {"300 K": [357, 172, 42, null], "600 K": [446, 252, 85, null], "900 K": [498, 301, 122, null]}, "seebeck_coefficient_by_axis_microvolt_per_K": {"a": {"300 K": [408, 217, 70, null], "600 K": [498, 303, 129, null], "900 K": [554, 357, 173, null]}, "c": {"300 K": [407, 216, 71, null], "600 K": [498, 303, 129, null], "900 K": [553, 356, 172, null]}}, "conductivity_over_relaxation_time_1e18_per_ohm_m_s": {"300 K": [0.057, 0.57, 5.3, null], "600 K": [0.054, 0.54, 5.1, null], "900 K": [0.051, 0.51, 4.8, null]}, "conductivity_over_relaxation_time_by_axis_1e18_per_ohm_m_s": {"a": {"300 K": [0.07, 0.7, 6.5, null], "600 K": [0.067, 0.66, 6.2, null], "900 K": [0.063, 0.63, 6.0, null]}, "c": {"300 K": [0.031, 0.3, 2.8, null], "600 K": [0.029, 0.29, 2.7, null], "900 K": [0.028, 0.27, 2.6, null]}}, "undoped_seebeck_coefficient_microvolt_per_K": {"900 K": -14}, "undoped_seebeck_coefficient_with_scattering_by_density_of_states_microvolt_per_K": {"900 K": 510}, "undoped_seebeck_coefficient_by_axis_microvolt_per_K": {"a": {"900 K": 159}, "c": {"900 K": -451}}, "undoped_conductivity_over_relaxation_time_1e18_per_ohm_m_s": {"900 K": 0.00024}, "undoped_conductivity_over_relaxation_time_by_axis_1e18_per_ohm_m_s": {"a": {"900 K": 0.00025}, "c": {"900 K": 0.0002}}, "undoped_carriers_of_each_sign_per_cm3": {"900 K": 2400000000000000.0}, "fermi_level_below_the_valence_band_top_eV": {"300 K": [-0.06, 0.01, 0.14, null], "600 K": [-0.17, -0.05, 0.13, null], "900 K": [-0.31, -0.12, 0.1, null]}, "conductivity_mass_in_electron_masses": {"300 K": [0.49, 0.5, 0.54, null], "600 K": [0.52, 0.52, 0.56, null], "900 K": [0.55, 0.55, 0.58, null]}, "seebeck_mass_in_electron_masses": {"300 K": [0.51, 0.51, 0.52, null], "600 K": [0.52, 0.52, 0.53, null], "900 K": [0.53, 0.53, 0.54, null]}, "highest_power_factor_over_relaxation_time_1e10_W_per_m_K2_s": {"300 K": 3.1, "600 K": 8.4, "900 K": 15}, "doping_at_that_power_factor_per_cm3": {"300 K": 3e+19, "600 K": 9e+19, "900 K": 2e+20}, "seebeck_coefficient_at_that_power_factor_microvolt_per_K": {"300 K": 138, "600 K": 136, "900 K": 139}, "gap_of_these_bands_eV": 1.64}, "structure": {"cell": {"a": 10.931, "c": 9.261}, "sites": [["Ag", "18b", 0.0415, 0.4139, 0], ["Sb", "6a", 0, 0, 0.1333], ["S", "18b", 0.2135, 0.441, 0.6656]], "relaxed_in": "r²SCAN", "starting_structure": "a measured one from the Crystallography Open Database"}, "ground_state": {"method": "r²SCAN", "program": "dft", "energy_above_hull_meV_per_atom": 9, "magnetic_order": "none"}, "notes_on_the_results": {"notes": ["The bands are r²SCAN's, corrected by a fit to HSE06's own levels at 36 k-points. Near the edges the fit misses a point that is left out of it by about 4 meV, on average.", "The bands have a gap of 1.64 eV, against a gap of 1.12 eV in r²SCAN with spin–orbit coupling.", "Within 0.3 eV of their top, the valence bands have maxima at Γ (one valley).", "The undoped values hang on the gap, and the coefficient above all on the assumption that electrons and holes have the same relaxation time. At 900 K the two sets disagree even in its sign, so the bands alone don't settle it. At 900 K they hold only for a perfect crystal, since a real one's defects can outnumber so few carriers. At 900 K the coefficient can be tens of μV/K off, since the sums count no state over 18 kT from the Fermi level. At 300 and 600 K the gap is too wide for the sums to give them.", "A null Seebeck coefficient at one doping is where the Fermi level would lie over 0.5 eV beyond the gap, which wasn't calculated.", "The remaining notes are on the crystal's structure and ground state.", "Its cell's c ends 6% longer than in the measured structure from which it began, which is beyond the usual error.", "The crystal lies 9 meV per atom above another structure of this formula, a measured one (COD 9009268) in space group P2_1/c."]}, "run_times": {"this_property": ["r²SCAN+SOC single point with band energies, 6 runs (14 atoms, 54 k-points): from 18 s (bands at 6 k-points) to 44 s (bands at 42 k-points) on 16 vCPUs (AMD EPYC), summing to 3.5 min.", "Gaussian-process model of a hybrid's correction to the bands, 3 runs: 1 to 2 s each on 4 vCPUs (Intel Xeon), summing to 4 s.", "HSE06+SOC single point with band energies, 5 runs (14 atoms, 3×3×3 k-mesh, bands at 6 k-points, light settings): 1.8 to 2.9 min each on 32 vCPUs (AMD EPYC), summing to 12 min.", "BoltzTraP2, band interpolation and Boltzmann transport (14 atoms, 16 bands, 145 irreducible k-points): 4 s on 4 vCPUs (Intel Xeon).", "BoltzTraP2, band interpolation and search for valleys (14 atoms, 16 bands, 145 irreducible k-points): 2 s on 4 vCPUs (Intel Xeon).", "Together these used 7.5 vCPU-hours."]}}